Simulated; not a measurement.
{"formula": "AuSn4Te5", "space_group": "I4/mmm", "property": "Mössbauer parameters", "of": {"nucleus": "119Sn"}, "method": {"name": "r²SCAN+rVV10", "program": "dft", "known_error": "In our tests its isomer shifts missed 27 measured ones by 0.12 mm/s on average, and its splittings were typically a quarter off, and too large for tin(II)."}, "notes": ["The parameters are for atoms at rest. Velocities are for the γ ray of 23.87 keV. The splitting has the sign of eQVzz, for the excited level's tabulated quadrupole moment Q of −132 mb (Stone, IAEA, INDC(NDS)-0833, 2021). A site's number counts its element's sites in the structure's order.", "The isomer shift is against CaSnO₃ or SnO₂, from the density at the nucleus by a straight line that is fitted to the measured shifts of 27 sites. How well it ranks similar crystals hasn't been tested.", "Spin–orbit coupling is left out, which can move the gradients at and beside Au, Sn and Te. In our tests it moved some heavy elements' by next to nothing, and Bi's in Bi₂Se₃ by over half."], "structure": {"cell": {"a": 4.384, "c": 30.841}, "sites": [["Au", "2a", 0, 0, 0], ["Sn", "4e", 0, 0, 0.1969], ["Sn", "4e", 0, 0, 0.4021], ["Te", "2b", 0, 0, 0.5], ["Te", "4e", 0, 0, 0.0938], ["Te", "4e", 0, 0, 0.2995]], "relaxed_in": "r²SCAN+rVV10", "starting_structure": "a calculated one from the Alexandria database"}, "values": {"sites": {"Sn1": {"isomer_shift_mm_per_s": 3.33, "quadrupole_splitting_mm_per_s": 0.18, "Vzz_1e21_V_per_m2": -2.13, "asymmetry": 0, "Vzz_axis": "along c (towards a neighbouring Te)"}, "Sn2": {"isomer_shift_mm_per_s": 3.27, "quadrupole_splitting_mm_per_s": 0.22, "Vzz_1e21_V_per_m2": -2.65, "asymmetry": 0, "Vzz_axis": "along c (towards a neighbouring Te)"}}, "mean_isomer_shift_mm_per_s": 3.3}, "ground_state": {"method": "r²SCAN+rVV10", "program": "dft", "energy_above_hull_meV_per_atom": 59, "magnetic_order": "none"}, "notes_on_the_results": {"notes": ["By Löwdin's projections, Sn1's valence shell holds 1.84 s and 2.05 p electrons, of which the p orbital along the axis of Vzz holds 0.71 electrons, and the two across it 0.67 each on average; Sn2's valence shell holds 1.81 s and 2.05 p electrons, of which the p orbital along the axis of Vzz holds 0.70 electrons, and the two across it 0.67 each on average. These counts move charge from anions to cations, so they compare only between sites with like neighbours, and to about 0.03 electron. In our tests an imbalance of under 0.2 electron followed the gradient poorly. In a few test crystals an s electron was worth about +3.6 mm/s of shift, and a p electron −0.4."]}, "run_times": {"this_property": ["r²SCAN+rVV10 single point with electric field gradients, 2 runs (10 atoms): 21 s (675 k-points) and 26 s (1,600 k-points) on 16 vCPUs (Intel Xeon).", "r²SCAN+rVV10 single point (10 atoms, 288 k-points): 66 s on 4 vCPUs (Intel Xeon).", "Together these used 17 vCPU-minutes."]}}